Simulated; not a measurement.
{"material": "amorphous Si₆₁Ca₂₀La₁₉ oxide", "nominal_atomic_percent": {"Ca": 7.39, "La": 7.02, "O": 63.03, "Si": 22.55}, "how_its_cells_were_made": "The learned potential PET-MAD-S 1.6 cooled 6 melts of about 101 atoms (starting temperature 3600 to 4300 K) at 79 to 94 K/ps, with its pressure corrected to DFT's, to 45% of their starting temperature, and then to 300 K in a few ps. VASP, in r²SCAN+rVV10 without spin, then relaxed each glass's atoms and volume at 0 K. Springs kept the hot anions from pairing. So fast a quench leaves more disorder than a real glass has, and the composition may really crystallise or unmix.", "cells": 6, "density": {"method": "The volume that VASP's r²SCAN+rVV10 gave after the learned potential's quench.", "known_error": "It was 4% from the measured density (root mean square) in 45 oxide glasses and dense films.", "g_per_cm3": 3.44}, "thermal_conductivity": {"method": "Calculated by the harmonic theory of Allen and Feldman, in r²SCAN+rVV10 without spin, by our plane-wave PAW DFT code. That relaxed each cell's atoms again at its volume, to 0.003 eV/Å, and found its force constants by perturbation theory, at 500 eV and Γ. They were interpolated to 4×4×4 wavevectors, with the long-ranged forces of the Born charges. A mode's diffusivity sums its couplings to the others by the heat flux, and we gave that sum's delta function a Gaussian's standard deviation of 1.2 to 1.3 meV, which is four spacings of the lower half of the modes. The modes have Bose–Einstein statistics, and the structure is frozen at every temperature. Anharmonicity, the long free paths of sound waves, any electrons' heat and a film's interfaces are left out.", "known_error": "It usually reads low, and it failed its check on films. For about 55 bulk oxide glasses at room temperature, it gave a median 0.8 of the measured value, and 0.65 to 1.1 for eight in ten. About a quarter of those were measured as diffusivities, which we multiplied by our own heat capacities. For 19 oxide and nitride films the median was 0.8 too, but that range was 0.5 to 1.6, and it predicted the changes between one laboratory's films no better than assuming none. In–Zn and In–Ga–Zn oxides read 0.45 to 0.75, and no oxide of Hf or Zr could be checked. Other temperatures are nearly unchecked, and the cold values can be much lower still, as Si₃N₄'s was at 100 K.", "numerical_tests": "In tests on three to fourteen oxide cells each, other k-points, a higher cutoff or HSE06 moved the value at 300 K by under 2%. Twice the atoms moved Al₂O₃'s by 2%, and SiO₂'s by −1 ± 8%. VASP's force constants, with our own sum, agreed within 3% in two cells.", "at_300_k_w_per_m_k": 0.702, "its_standard_error_over_the_cells": 0.01, "by_cell_at_300_k_w_per_m_k": {"1": 0.66, "2": 0.721, "3": 0.67, "4": 0.726, "5": 0.686, "6": 0.746}, "thermal_diffusivity_at_300_k_mm2_per_s": 0.356, "by_temperature_w_per_m_k": {"100 K": 0.382, "150 K": 0.511, "200 K": 0.597, "250 K": 0.657, "300 K": 0.702, "400 K": 0.762, "500 K": 0.799, "600 K": 0.824}}, "minimum_thermal_conductivity": {"method": "Cahill and Pohl's formula, for comparison, with the speeds of sound from Voigt's averages of VASP's r²SCAN+rVV10 elastic constants. For those a learned potential proposed how the ions follow a strain.", "known_error": "For about 75 oxides and nitrides, the value at 300 K was a median 1.0 times the measured one, and 0.7 to 1.6 for eight in ten. Such cells' Young's moduli average about a fifth under the measured ones, so the speeds are probably a tenth low.", "longitudinal_and_transverse_speeds_km_per_s": [5.15, 2.78], "at_300_k_w_per_m_k": 0.92, "at_high_temperature_w_per_m_k": 1.0}, "thermodynamics": {"method": "Our harmonic sums over the same r²SCAN+rVV10 modes of our DFT code, at constant volume.", "known_error": "They weren't checked against measurements. They leave out anharmonicity, expansion, the glass transition and the configurational entropy.", "heat_capacity_j_per_g_k": {"100 K": 0.238, "150 K": 0.354, "200 K": 0.444, "250 K": 0.516, "300 K": 0.574, "400 K": 0.658, "500 K": 0.713, "600 K": 0.75}, "vibrational_entropy_at_300_k_j_per_k_and_mole_of_atoms": 17.5, "zero_point_energy_mev_per_atom": 87.4}, "vibrations": {"method": "Our sums over the same harmonic r²SCAN+rVV10 modes and Allen–Feldman diffusivities of our DFT code, with the cells pooled. A participation ratio is 1 where all atoms share a mode's energy equally.", "known_error": "They weren't checked against measurements. In four cells of various glasses, VASP's wavenumbers agreed within about 5 cm⁻¹ (root mean square). So small a cell describes the lowest band poorly, and overstates a localised mode's participation ratio.", "columns": ["per cent of the modes", "their mean diffusivity in mm²/s", "per cent of the conductivity at 300 K", "their mean participation ratio at Γ", "per cent of the infrared intensity at Γ, by the Born charges of every cell"], "by_wavenumber_per_cm": {"0 to 100": [8.3, 0.644, 22.2, 0.23, 0.8], "100 to 200": [16.4, 0.455, 30.2, 0.38, 4.7], "200 to 300": [15.0, 0.339, 19.0, 0.4, 7.6], "300 to 400": [12.1, 0.277, 11.3, 0.39, 6.6], "400 to 500": [11.8, 0.276, 9.4, 0.41, 11.0], "500 to 600": [6.9, 0.2, 3.5, 0.35, 4.1], "600 to 700": [3.5, 0.106, 0.7, 0.25, 1.9], "700 to 800": [4.4, 0.125, 0.9, 0.2, 4.2], "800 to 900": [3.5, 0.053, 0.2, 0.09, 9.4], "900 to 1000": [8.4, 0.153, 1.2, 0.17, 27.4], "1000 to 1100": [7.2, 0.216, 1.1, 0.17, 15.3], "1100 to 1200": [2.2, 0.185, 0.2, 0.08, 5.7], "1200 to 1300": [0.3, 0.06, 0.0, 0.02, 1.3]}}, "dielectric_response": {"method": "Perturbation theory in r²SCAN+rVV10 by our DFT code, on a shifted 2×2×2 mesh, with the ions' part from the harmonic modes at Γ. One soft mode can dominate that part in a cell, so these are medians over every cell.", "known_error": "These weren't themselves checked against measurements. In 356 oxide cells both constants were a median 2% above those of a method in VASP, whose static constant erred by about 25% against measured oxides. That one was 1.6 to 1.8 times too high for five of nine films with much La or Zr, and only 0.4 to 0.6 of the four highest measured constants, those of Nb₂O₅, SrTa₂O₆, LaLuO₃ and a bismuth borate.", "electronic_dielectric_constant": 2.8, "static_dielectric_constant": 9.45, "mean_born_charges_e": {"Ca": 2.4, "La": 3.89, "O": -1.85, "Si": 3.18}}, "run_times": ["r²SCAN+rVV10 relaxation, perturbation theory with a field and Allen–Feldman sums in our DFT code, 6 runs (100 to 103 atoms): 432 to 504 s each on 16 vCPUs (AMD EPYC)."]}